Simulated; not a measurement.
{"formula": "Sr2As6O11", "space_group": "P1", "property": "Seebeck coefficient against doping and temperature", "of": {"carriers": "holes"}, "method": {"name": "Boltzmann equation at a constant relaxation time, on HSE06's bands with spin–orbit coupling, as our own script fitted them to its levels and r²SCAN's", "program": "The DFT code and BoltzTraP2 26.3.1", "known_error": "In our only tests with gaps over 1 eV in r²SCAN, on three oxides and TiCoSb, whose gaps reach 2.2 eV, it fell short of all 14 measured coefficients, typically by a third. Our checks add no k-points between the lines that a note describes, so a value can occasionally be off by several times what they show, above all where many bands cross near an edge, as in a supercell."}, "notes": ["Each mass is that of one parabolic band with as many holes and the same conductivity or Seebeck coefficient.", "The values without an axis are for grains of all orientations side by side. In so low a symmetry the axes are the conductivity's principal ones, which are found anew at each doping and temperature.", "While one sign of carrier conducts, the coefficient depends on how the relaxation time changes with energy, and not on its length. The second set of values has scattering in proportion to the density of states, which in doped crystals missed measurements by more, nearly always falling short, and sometimes had the wrong sign.", "The highest power factor is sought among the dopings of 10¹⁷ to 10²¹ per cm³ that give the coefficient the carriers' own sign, and leave the Fermi level within 0.5 eV of the gap.", "Doping only moves the Fermi level in the static crystal's bands, which is crude at 10²¹ per cm³. Phonon drag and polarons are left out, and whether the crystal can be so doped or so heated isn't calculated.", "The remaining notes are on the crystal's structure and ground state.", "The gap in r²SCAN is typically 20 to 30% too narrow, by our tests."], "structure": {"cell": {"a": 5.206, "b": 6.895, "c": 8.998, "alpha": 70.06, "beta": 84.93, "gamma": 82.23}, "sites": [["Sr", "1a", 0, 0, 0], ["Sr", "1a", 0.4536, 0.6241, 0.8458], ["As", "1a", 0.0386, 0.9151, 0.5452], ["As", "1a", 0.4752, 0.7053, 0.3458], ["As", "1a", 0.4963, 0.1886, 0.2569], ["As", "1a", 0.5069, 0.1588, 0.7162], ["As", "1a", 0.9704, 0.4447, 0.1708], ["As", "1a", 0.979, 0.4305, 0.6253], ["O", "1a", 0.0127, 0.6357, 0.9973], ["O", "1a", 0.1131, 0.9737, 0.7042], ["O", "1a", 0.2036, 0.7481, 0.2474], ["O", "1a", 0.2275, 0.2472, 0.1308], ["O", "1a", 0.233, 0.3357, 0.7656], ["O", "1a", 0.3563, 0.773, 0.5235], ["O", "1a", 0.5166, 0.9645, 0.893], ["O", "1a", 0.6258, 0.9482, 0.2361], ["O", "1a", 0.7089, 0.3353, 0.1018], ["O", "1a", 0.7331, 0.3168, 0.7689], ["O", "1a", 0.8899, 0.6741, 0.6577]], "relaxed_in": "r²SCAN", "starting_structure": "a guess, made by putting other elements into another crystal's structure, and relaxing or resizing it with learned potentials"}, "values": {"net_doping_per_cm3": [1e+18, 1e+19, 1e+20, 1e+21], "seebeck_coefficient_microvolt_per_K": {"300 K": [614, 416, 225, 69], "600 K": [695, 496, 300, 111], "900 K": [733, 535, 337, 142]}, "seebeck_coefficient_with_scattering_by_density_of_states_microvolt_per_K": {"300 K": [553, 355, 166, 28], "600 K": [642, 444, 248, 70], "900 K": [692, 494, 296, 108]}, "seebeck_coefficient_by_axis_microvolt_per_K": {"best conducting": {"300 K": [616, 418, 228, 74], "600 K": [700, 502, 305, 115], "900 K": [735, 537, 339, 142]}, "second": {"300 K": [613, 415, 223, 64], "600 K": [685, 487, 290, 98], "900 K": [719, 520, 322, 124]}, "third": {"300 K": [612, 414, 222, 64], "600 K": [700, 501, 305, 127], "900 K": [758, 560, 363, 177]}}, "conductivity_over_relaxation_time_1e18_per_ohm_m_s": {"300 K": [0.0095, 0.095, 0.9, 6.3], "600 K": [0.0065, 0.065, 0.63, 4.8], "900 K": [0.0047, 0.047, 0.46, 3.7]}, "conductivity_over_relaxation_time_by_axis_1e18_per_ohm_m_s": {"best conducting": {"300 K": [0.013, 0.13, 1.3, 9.5], "600 K": [0.0094, 0.094, 0.92, 7.3], "900 K": [0.007, 0.07, 0.68, 5.6]}, "second": {"300 K": [0.011, 0.11, 1.0, 6.9], "600 K": [0.007, 0.07, 0.67, 5.0], "900 K": [0.0048, 0.048, 0.47, 3.6]}, "third": {"300 K": [0.0044, 0.044, 0.42, 2.5], "600 K": [0.003, 0.03, 0.29, 2.2], "900 K": [0.0023, 0.023, 0.23, 1.9]}}, "fermi_level_below_the_valence_band_top_eV": {"300 K": [-0.12, -0.06, 0.0, 0.11], "600 K": [-0.31, -0.19, -0.07, 0.08], "900 K": [-0.52, -0.34, -0.16, 0.04]}, "conductivity_mass_in_electron_masses": {"300 K": [3.0, 3.0, 3.1, 4.5], "600 K": [4.4, 4.4, 4.5, 5.9], "900 K": [6.0, 6.0, 6.1, 7.5]}, "seebeck_mass_in_electron_masses": {"300 K": [2.5, 2.5, 2.6, 2.4], "600 K": [2.4, 2.4, 2.4, 2.0], "900 K": [2.1, 2.1, 2.1, 1.9]}, "highest_power_factor_over_relaxation_time_1e10_W_per_m_K2_s": {"300 K": 5.1, "600 K": 7.7, "900 K": 8.4}, "doping_at_that_power_factor_per_cm3": {"300 K": 2e+20, "600 K": 4e+20, "900 K": 5e+20}, "seebeck_coefficient_at_that_power_factor_microvolt_per_K": {"300 K": 159, "600 K": 185, "900 K": 193}, "gap_of_these_bands_eV": 4.26}, "ground_state": {"method": "r²SCAN", "program": "dft", "energy_above_hull_meV_per_atom": 5, "magnetic_order": "none"}, "notes_on_the_results": {"notes": ["The bands are r²SCAN's, corrected by a fit to HSE06's own levels at 40 k-points. Near the edges the fit misses a point that is left out of it by about 2 meV, on average.", "The bands have a gap of 4.26 eV, against a gap of 3.47 eV in r²SCAN with spin–orbit coupling.", "Within 0.3 eV of their top, the valence bands have maxima at the zone-boundary point k = (0.5, 0, 0) (one valley). Here k is in the reciprocal axes of the conventional cell. Valleys with a barrier of under 15 meV between them count as one. Where two bands cross, the interpolation can make the crossing look like a valley.", "The sums count the calculated bands' states within 1.2 eV of the band edges, with BoltzTraP2's limit on the Fermi function's argument (fd._FD_XMAX) set to 60. For the second set, our script finds the mean squared velocity at each energy in bins of 0.005 meV, on up to eight randomly shifted k-meshes.", "BoltzTraP2 interpolated the bands from 674 k-points that symmetry leaves distinct, and misses further points near the edges by about 1 meV. The crystal's lattice planes lie up to 8.4 Å apart, so each k-point near a band edge was put on a line of 16 across the zone, at right angles to those planes. As a check, the sums were repeated with lines of half as many, and with a Fourier series that is smoother from one line to the next, each time with other random shifts. That changes the given tables of Seebeck coefficients and conductivities by 1% or less, with a coefficient's size taken as at least 86 μV/K and at most 500."]}, "run_times": {"this_property": ["r²SCAN+SOC single point with band energies, 5 runs (19 atoms, 36 k-points): from 51 s (bands at 10 k-points) to 88 s (bands at 69 k-points) on 16 vCPUs, summing to 5.5 min.", "Gaussian-process model of a hybrid's correction to the bands, 3 runs: 2 to 3 s each on 4 vCPUs (AMD EPYC), summing to 7 s.", "HSE06+SOC single point with band energies, 4 runs (19 atoms, 18 k-points, light settings): from 85 s to 3.7 min (both of those: bands at 9 k-points) on 32 vCPUs, summing to 11 min.", "r²SCAN+SOC single point with band energies, 6 runs (19 atoms, 36 k-points): from 2.4 min (bands at 75 k-points) to 4.3 min (bands at 74 k-points) on 16 vCPUs (Intel Xeon), summing to 21 min.", "BoltzTraP2, band interpolation and Boltzmann transport, 3 runs (19 atoms, 18 bands): from 31 s (338 irreducible k-points) to 35 s (674 irreducible k-points) on 4 vCPUs (AMD EPYC), summing to 97 s.", "BoltzTraP2, band interpolation and search for valleys (19 atoms, 18 bands, 234 irreducible k-points): 3 s on 4 vCPUs (AMD EPYC).", "Together these used 13 vCPU-hours."]}}